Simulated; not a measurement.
{"formula": "CaCuSb", "space_group": "P6_3/mmc", "property": "point defect", "of": {"defect": "Cu vacancy"}, "method": {"name": "HSE06 supercell at one k-point, with the atoms held where r²SCAN left them after a search in PBEsol, and corrected for its size", "program": "VASP 6.6.1, with our DFT code for the band gap and the permittivities, and pydefect 0.10.1 for the correction", "known_error": "This sort of defect wasn't checked systematically, but donors' levels deeper than 0.1 eV were 0.3 eV from measured ones on average, and anion vacancies' 0.5 eV; those tests had no host whose gap r²SCAN closes."}, "notes": ["Charges from +1 to −1 were calculated, in a supercell of 48 atoms whose images lie 11.3 Å apart. There, at one mean-value k-point, away from Γ, VASP relaxed six defect structures with PBEsol, and then, with r²SCAN, the best at each charge that the defect held. A relaxation stops, often at its first step in the second functional, once it is predicted to gain under 4 meV more in the first or 8 meV in the second, and that gain is counted. One that runs out of steps may have up to 50 meV left. The size correction (after Kumagai and Oba) uses a static permittivity of 18 to 24 by axis, from our DFT code's perturbation theory with r²SCAN. That functional gives this crystal next to no gap, so the permittivity is a rough one, from a coarse k-mesh that avoids the points of high symmetry, and with the response to a field in HSE06.", "A shallow level's depth isn't the hybrid's own, since the model takes its mass and permittivity from the study in r²SCAN."], "caution": "Some of these results are doubtful; see the notes after them.", "structure": {"cell": {"a": 4.432, "c": 8.241}, "sites": [["Ca", "2a", 0, 0, 0], ["Cu", "2c", "1/3", "2/3", 0.25], ["Sb", "2d", "1/3", "2/3", 0.75]], "relaxed_in": "r²SCAN", "starting_structure": "a measured one from the Crystallography Open Database"}, "values": {"host_band_gap_eV": 0.29, "stable_charges": [0, -1], "transition_levels": [{"charges": "0/-1", "above_valence_band_eV": 0.0, "below_conduction_band_eV": 0.29, "kind": "shallow acceptor"}]}, "ground_state": {"method": "r²SCAN", "program": "our DFT code", "energy_above_hull_meV_per_atom": 0, "magnetic_order": "none"}, "notes_on_the_results": {"notes": ["VASP then ran HSE06 on two of the defect's structures and on the perfect cell, with the atoms held. Those are the states that were stable in r²SCAN or might become so, and the hybrid hasn't tested any other charge. The valence-band top is the perfect cell's highest level, moved by r²SCAN's step from its k-point to the true top, and the gap of 0.3 eV is HSE06's by our DFT code. Spin–orbit coupling is left out, and may narrow that gap by up to a few tenths of an eV.", "As the Fermi level rises through the gap, the defect's charge goes from 0 to −1. (0/−1) is shallow: no deeper state of its hole was found, and a hydrogen-like model with a calculated band mass of 0.17 free-electron masses binds it by under 0.01 eV. No positive state was found to be stable in the gap.", "Counting from the valence-band top, the study from r²SCAN's energies, in the same gap, has (0/−1) shallow, under 0.01 eV from the valence-band top by a hydrogen-like model.", "At a charge of −1, its 3 nearest Sb (at first 2.56 Å away) move about 0.05 Å inwards.", "In HSE06 some of the charge is in a band at a charge of 0, so that state is left out.", "These further numbers aren't settled. A state at a charge of 0 isn't counted, since some of the charge is in a band. If it is counted, then by HSE06's own states, at 0 and −1, (0/−1) lies 0.39 eV inside the valence band. The energy of so spread a hole depends on the cell. At its one k-point, the perfect crystal's highest filled level lies 0.68 eV below the valence-band top, and the hole gains up to 0.12 eV by exchange with itself.", "With so narrow a gap in r²SCAN the bands are far from parabolic, so the band mass is rough, and so is a shallow level's depth.", "In r²SCAN the crystal's bands meet or nearly do, so its step to the valence-band top is rough.", "The remaining notes are on the crystal's structure and ground state.", "The ground state's bands, in r²SCAN, touch or overlap only slightly, and that functional can close a real gap.", "Spin–orbit coupling takes the ground state's density of states at the Fermi level from 0.02 to 0.06 per eV per atom."]}, "run_times": {"this_property": ["Our DFT code, r²SCAN single point (6 atoms, 75 k-points): 5 s on 4 vCPUs (AMD EPYC).", "Our DFT code, HSE06 single point with band energies (6 atoms, 144 k-points, bands at 1 k-point): 30 s on 16 vCPUs (AMD EPYC).", "Our DFT code, r²SCAN single point with band energies (6 atoms, 196 k-points, bands at 4 k-points): 7 s on 4 vCPUs (AMD EPYC).", "Our DFT code, r²SCAN DFPT permittivity and Born charges with their ground state, stopped by an error (6 atoms, 75 k-points): 64 s on 16 vCPUs (AMD EPYC).", "Our DFT code, HSE06 DFPT permittivity and Born charges with their ground state (6 atoms, 75 k-points): 12 min on 16 vCPUs (AMD EPYC).", "Our DFT code, r²SCAN DFPT Γ-point phonons with their ground state (6 atoms, 75 k-points): 8.6 min on 4 vCPUs (AMD EPYC).", "pydefect, finite-size charge corrections, 6 runs: 2 s each on 4 vCPUs, summing to 12 s.", "Its runs, timed or not, include those on the perfect crystal, and the semilocal search for the defect's structures."]}}